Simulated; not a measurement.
{"formula": "NiVSe2", "space_group": "P2_1/m", "property": "Bader charges", "method": {"name": "r²SCAN, with Bader's analysis of the density", "program": "our DFT code", "known_error": "In our tests on over 100 crystals, our DFT code's and VASP's mean charges of an element differed by 0.01 e in the median, and by about 0.3 e at most, in perchlorates, where our DFT code's match a calculation with all the electrons."}, "notes": ["Sites are numbered by element in the order of the structure's list, and are given only where an element's atoms differ by 0.05 e or more.", "A Bader charge is not an oxidation state: in a salt it's usually smaller, and in an alloy it also counts how the atoms share the space.", "Our own script averages the atoms' charges, and gives any maximum of the density on a bond between two like atoms of a non-metal or metalloid to those atoms.", "Electrons between the atoms, as in an electride, count as an atom's unless the density has a maximum there.", "The remaining notes are on the crystal's structure and ground state.", "Without a U, r²SCAN can turn an insulating sulfide or selenide with moments into a metal, as r²SCAN did GaV₄S₈ in our tests, though most such metals had no gap in HSE06 either.", "r²SCAN can give a metal moments that are too large, or that the real one lacks, and can choose the wrong order."], "values": {"mean_charges_e": {"Ni": 0.31, "V": 1.33, "Se": -0.82}, "charges_of_unlike_sites_e": {"Se1": -0.85, "Se2": -0.78}, "mean_basin_volumes_Å3": {"Ni": 12.7, "V": 10.8, "Se": 25.0}}, "structure": {"cell": {"a": 6.405, "b": 3.66, "c": 6.587, "beta": 108.13}, "sites": [["Ni", "2e", 0.1057, 0.25, 0.109], ["V", "2e", 0.2938, 0.25, 0.5245], ["Se", "2e", 0.4932, 0.25, 0.2433], ["Se", "2e", 0.9948, 0.25, 0.7169]], "relaxed_in": "r²SCAN", "starting_structure": "a calculated one from the Alexandria database"}, "ground_state": {"method": "r²SCAN", "program": "our DFT code", "energy_above_hull_meV_per_atom": 70, "magnetic_order": "ferrimagnetic"}, "run_times": {"this_property": ["Our DFT code, r²SCAN single point with Bader charges (8 atoms, 768 k-points, spin-polarised): 2.3 min on 16 vCPUs (Intel Xeon)."]}}